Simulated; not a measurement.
{"formula": "TaV3Se8", "space_group": "P-6m2", "property": "Bader charges", "method": {"name": "r²SCAN+rVV10, with Bader's analysis of the density", "program": "our DFT code", "known_error": "In our tests on over 100 crystals, our DFT code's and VASP's mean charges of an element differed by 0.01 e in the median, and by about 0.3 e at most, in perchlorates, where our DFT code's match a calculation with all the electrons."}, "notes": ["Sites are numbered by element in the order of the structure's list, and are given only where an element's atoms differ by 0.05 e or more.", "A Bader charge is not an oxidation state: in a salt it's usually smaller, and in an alloy it also counts how the atoms share the space.", "Our own script averages the atoms' charges, and gives any maximum of the density on a bond between two like atoms of a non-metal or metalloid to those atoms.", "Electrons between the atoms, as in an electride, count as an atom's unless the density has a maximum there.", "The values leave out spin–orbit coupling.", "The remaining notes are on the crystal's structure and ground state.", "Without a U, r²SCAN+rVV10 can turn an insulating sulfide or selenide with moments into a metal, as r²SCAN did GaV₄S₈ in our tests, though most such metals had no gap in HSE06 either.", "r²SCAN+rVV10 can give a metal moments that are too large, or that the real one lacks, and can choose the wrong order."], "caution": "The crystal's structure or ground state is in some doubt; see the notes after the results.", "values": {"mean_charges_e": {"Ta": 1.61, "V": 1.37, "Se": -0.71}, "charges_of_unlike_sites_e": {"Se1": -0.69, "Se2": -0.81, "Se3": -0.68, "Se4": -0.68}, "mean_basin_volumes_Å3": {"Ta": 13.6, "V": 10.0, "Se": 26.0}}, "structure": {"cell": {"a": 3.374, "c": 25.527}, "sites": [["Ta", "1a", 0, 0, 0], ["V", "1d", "1/3", "2/3", 0.5], ["V", "2h", "1/3", "2/3", 0.2522], ["Se", "2g", 0, 0, 0.4384], ["Se", "2h", "1/3", "2/3", 0.0663], ["Se", "2i", "2/3", "1/3", 0.1905], ["Se", "2i", "2/3", "1/3", 0.3136]], "relaxed_in": "r²SCAN+rVV10", "starting_structure": "a calculated one, made by putting other elements into a structure from the Materials Project or the Crystallography Open Database and relaxing it with the learned potential PET-OMat"}, "ground_state": {"method": "r²SCAN+rVV10", "program": "our DFT code", "energy_above_hull_meV_per_atom": 29, "magnetic_order": "ferrimagnetic", "kind_of_order_is_decided_in_this_method": false}, "notes_on_the_results": {"notes": ["The remaining notes are on the crystal's structure and ground state.", "Another structure of this formula, one from Alexandria in space group R-3m, lies 12 meV per atom below the crystal.", "The magnetic order is undecided, since the lowest states are too close to rank with confidence."]}, "run_times": {"this_property": ["Our DFT code, r²SCAN+rVV10 single point with Bader charges (12 atoms, 450 k-points, spin-polarised): 65 s on 16 vCPUs (AMD EPYC)."]}}